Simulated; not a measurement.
{"formula": "Mn2Ni4Zn2C", "space_group": "I4/mmm", "property": "magnetic moments under pressure", "method": {"name": "r²SCAN, from cells of slightly less and more volume with the shape and atoms relaxed, at 0 K", "program": "dft", "known_error": "In our tests of r²SCAN on three strongly magnetic metals, the net moment's fall with pressure was within 12% of the measured one in two of them, but three times too small in YFe₂, and in 29 crystals whose d ln m/d ln V was 1 or more, another meta-GGA found no magnetic order in half, and typically differed by a factor of two in the rest."}, "notes": ["The remaining notes are on the crystal's structure and ground state.", "r²SCAN can give a metal moments that are too large, or that the real one lacks, and can choose the wrong order."], "values": {"log_moment_slope_with_log_volume": 0.81, "hydrostatic_bulk_modulus_GPa": 164}, "structure": {"cell": {"a": 5.366, "c": 7.08}, "sites": [["Mn", "4e", 0, 0, 0.2769], ["Ni", "8h", 0.2501, 0.2501, 0], ["Zn", "4d", 0, 0.5, 0.25], ["C", "2a", 0, 0, 0]], "relaxed_in": "r²SCAN", "starting_structure": "a calculated one from the Alexandria database"}, "ground_state": {"method": "r²SCAN", "program": "dft", "energy_above_hull_meV_per_atom": 83, "magnetic_order": "antiferromagnetic"}, "notes_on_the_results": {"notes": ["With 2% less and more volume (steps of 0.02 in ln V), and the shape and atoms relaxed, in the same magnetic order, the pressure changes by +3.43 and −3.11 GPa, which is a bulk modulus of 164 GPa. Each 1% of volume changes a by 0.36% and c by 0.27%.", "The integral of the spin density's size, which is 1.11 μB per atom, changes by −1.63% when squeezed and by +1.60% when stretched, so d ln m/d ln V is 0.81."]}, "run_times": {"this_property": ["r²SCAN relaxation in a fixed cell, 5 runs (18 atoms, 567 k-points, spin-polarised): from 35 s (3 steps) to 95 s (4 steps) on 16 vCPUs (Intel Xeon), summing to 4.6 min."]}}